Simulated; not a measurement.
{"formula": "TaFeSb", "space_group": "F-43m", "property": "elastic stiffness", "method": {"name": "r²SCAN, from the stresses under strains of about 1% with the atoms relaxed, at 0 K", "program": "dft", "known_error": "In our tests of r²SCAN on semiconductors and insulators without moments, the bulk modulus was typically 6% from the measured one (167 crystals), and the shear modulus 4%, mostly too high (57)."}, "notes": ["The constants are the independent ones, in Voigt's notation.", "The first three moduli are a polycrystal's, as Hill's means of Reuss's and Voigt's bounds, and they give the sound speeds and the Debye temperature. The hydrostatic bulk modulus is a single crystal's, in the limit of zero pressure. The minimum conductivity is Cahill's estimate of what vibrations alone would carry in the same solid fully disordered, at high temperature, and isn't the crystal's.", "An elastically stable crystal can still have unstable vibrations.", "The values leave out spin–orbit coupling."], "caution": "The crystal's structure or ground state is in some doubt; see the notes after the results.", "structure": {"cell": {"a": 5.914}, "sites": [["Ta", "4a", 0, 0, 0], ["Fe", "4c", 0.25, 0.25, 0.25], ["Sb", "4b", 0.5, 0.5, 0.5]], "relaxed_in": "r²SCAN", "starting_structure": "a calculated one from the Alexandria database"}, "values": {"bulk_modulus_GPa": 190, "shear_modulus_GPa": 98.8, "young_modulus_GPa": 253, "poisson_ratio": 0.28, "elastically_stable": true, "elastic_constants_GPa": {"C11": 359, "C12": 105, "C44": 83.4}, "density_g_per_cm3": 11.5, "hydrostatic_bulk_modulus_GPa": 190, "bulk_modulus_bounds_GPa": [190, 190], "shear_modulus_bounds_GPa": [96.8, 101], "universal_anisotropy_index": 0.22, "bulk_over_shear_modulus": 1.92, "young_moduli_along_x_y_z_GPa": [312, 312, 312], "linear_compressibilities_along_x_y_z_per_TPa": [1.76, 1.76, 1.76], "longitudinal_sound_speed_km_per_s": 5.28, "transverse_sound_speed_km_per_s": 2.93, "mean_sound_speed_km_per_s": 3.26, "debye_temperature_K": 376, "minimum_lattice_thermal_conductivity_W_per_m_K": 0.93}, "measured": ["Measured: mean speed of sound 2.907 km/s (polycrystal, 300 K, ultrasonic pulse-echo)."], "ground_state": {"method": "r²SCAN", "program": "dft", "energy_above_hull_meV_per_atom": 0, "magnetic_order": "none"}, "notes_on_the_results": {"notes": ["The remaining notes are on the crystal's structure and ground state.", "Without spin–orbit coupling, a narrow gap in r²SCAN of a compound of Sb, Te, Hg or Tl can be too wide as well as too narrow."]}, "run_times": {"this_property": ["r²SCAN relaxation in a fixed cell for the elastic constants, 2 runs (3 atoms, 7×7×7 k-mesh): 10 s (3 steps) and 11 s (4 steps) on 4 vCPUs (AMD EPYC)."]}}